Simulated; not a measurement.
{"formula": "Zr2CSe", "space_group": "R-3m", "property": "optical response and colour of a metal", "method": {"name": "r²SCAN", "program": "dft", "known_error": "In our tests on 21 metals, its reflectance near 633 nm missed the measured one by 4 percentage points in the median, but by 19 to 28 in copper, TiN and AuAl₂, and in an earlier test by 38 in VN."}, "notes": ["The spectrum is that of independent particles, without local fields or spin–orbit coupling. The free electrons' damping isn't calculated, but taken as 0.1 eV. The transitions between bands are smeared by 0.1 eV, and their lifetimes, which would smooth peaks and dips, are left out.", "A reflectance is a flat surface's at normal incidence, and the colour is that of its mirror reflection in daylight. They and ε are means over polarisations. The film is free-standing and has that mean ε, and the sunlight is AM1.5G. The sphere is far smaller than the wavelength, and a value for a range is a mean over photon energy. The dip is the lowest clear local minimum from 390 to 750 nm, and its place is only rough.", "The lowest plasmon is taken as the first energy at which ε₁ rises through zero with an ε₂ under 2, or under 5 if that zero is sharp. The strongest peak of energy loss can lie far higher. Over 8 eV ε₁ often grazes zero, so the plasmon can be many eV wide, and another zero could have counted. Its energy hasn't been tested against measurement."], "caution": "The crystal's structure or ground state is in some doubt; see the notes after the results.", "structure": {"cell": {"a": 3.498, "c": 18.897}, "sites": [["Zr", "6c", 0, 0, 0.271], ["C", "3a", 0, 0, 0], ["Se", "3b", 0, 0, 0.5]], "relaxed_in": "r²SCAN", "starting_structure": "a calculated one from the Alexandria database"}, "values": {"unscreened_plasma_energy_of_free_electrons_eV": 2.54, "least_unscreened_plasma_energy_over_polarisations_eV": 0.94, "polarisation_of_plasmon_and_onset": "across c", "lowest_plasmon_eV": 19.65, "interband_onset_eV": null, "reflectance_percent": {"450 nm": 33, "550 nm": 35, "633 nm": 42, "650 nm": 44}, "permittivity_at_633_nm": {"ε1": 4.6, "ε2": 6.5}, "dip_in_reflectance": {"wavelength_nm": 430, "reflectance_percent": 33}, "interband_ε2": {"0.5 eV": 48, "0.75 eV": 50, "1 eV": 35, "1.25 eV": 14, "1.5 eV": 9.0, "2 eV": 6.3, "3 eV": 9.3, "5 eV": 11}, "colour_CIELAB": {"L*": 67, "a*": 3, "b*": 4, "C*": 5}, "sunlight_absorbed_by_an_opaque_piece_percent": 50, "daylight_through_a_10_nm_film_percent": 47, "width_of_hyperbolic_range_eV": 0.4, "absorption_of_a_small_sphere_in_water_um2_per_um3": {"400 to 700 nm": 17, "700 to 1350 nm": 6.0}, "mean_interband_ε2_from_800_to_2500_nm": 31}, "ground_state": {"method": "r²SCAN", "program": "dft", "energy_above_hull_meV_per_atom": 71, "magnetic_order": "none"}, "notes_on_the_results": {"notes": ["The free electrons' plasma energy is 2.54 eV (3.0 across c and 0.9 along c). The plasmon is given for light polarised across c, where the crystal conducts best. That polarisation's ε₁ first rises through zero at 0.52 eV, but with an ε₂ of 71 that is too damped to count as a plasmon. The lowest zero that is sharp, or has little loss, is the plasmon at 19.65 eV.", "Up to 8 eV, the mean ε₂ of the transitions between bands has a local peak of 12 at 3.8 eV. For light polarised across c, the ε₂ of the transitions between bands is already over 1 at 0.3 eV, the lowest energy that is looked at, so no onset is given. A clear window, in which it stays under 1 just above the plasmon, is looked for only where the plasmon lies under 5 eV.", "At 633 nm, by axis, ε is −2.1 + 6.6i across c and 18 + 6.2i along c. Depending on the polarisation, it reflects 44% across c and 40% along c, a contrast of 4 points.", "Between 0.5 and 5 eV, a small sphere of it in water absorbs with its most prominent peak at 1.98 eV, where its cross-section for each volume is 21 μm² per μm³ and ε is −1.7 + 6.5i for the polarisation that absorbs most. By 5 eV that cross-section has risen further, to 34. The sphere's plasmon needs ε₁ near −3.5 and a small ε₂.", "From 1.12 eV to 1.52 eV the crystal is hyperbolic: ε₁ is negative for one polarisation and positive for another, and in both larger in size than ε₂. The loss matters least at 1.28 eV, where ε is −21 + 17i across c and 15 + 5.6i along c. Its lower end is set by the negative ε₁, and just beyond it ε is −32 + 33i across c. Its upper end is set by the negative ε₁, and just beyond it ε is −10 + 10i across c.", "The remaining notes are on the crystal's structure and ground state.", "The crystal lies 71 meV per atom above another structure of this formula, one built by analogy with a form of Zr₂CS, in space group P6_3/mmc."]}, "run_times": {"this_property": ["r²SCAN single point with independent-particle optics (4 atoms, 1,323 k-points, 54 bands, k·p interpolation between the k-points): 40 s on 4 vCPUs (Intel Xeon)."]}}